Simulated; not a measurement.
{"formula": "CoNi2Pt4Cu", "space_group": "P4mm", "property": "relaxed structure and formation energy", "method": {"name": "r²SCAN", "program": "our DFT code", "known_error": "On magnetic metals in our tests, it missed measured formation enthalpies by 0.08 eV per atom and volumes by 2% on average. Its competing phases and elements may have used any of our builds. Put on one zero, their energies agreed within 0.13 meV per atom in nine of ten, but about one magnetic run in fifty ended in another state."}, "notes": ["A learned potential took the relaxation's first steps, and DFT finished it. No distortion of lower symmetry was looked for, except any that an order of spins or orbitals brings, so the crystal may be unstable against one.", "The values with spin–orbit coupling rest on a further run, with no atom moved and the spins started along c. All the others leave it out. In our tests on six compounds, our DFT code and VASP differed by 0.01 eV per atom on average in the coupling's effect on the formation energy.", "The hull is built from a list of measured and predicted phases of these elements, in the same method. Most of those were relaxed by a learned potential and then loosely by DFT, which in a few left the potential's cell as it was.", "In our tests the cohesive energies of 22 transition metals missed by 0.4 eV per atom on average, and a compound carries its elements' errors in proportion.", "The states at the Fermi level are averaged over about 0.1 eV.", "A label such as Ni1 counts that element's sites, in the structure's order.", "Our list of phases has no other structure of this formula, so none was compared.", "r²SCAN puts the magnetic metals Cr, Fe and Co too low in energy beside many of their compounds, so one that has been made can seem unstable, most of all where that element is among its competing phases. In our tests, the formation energies of CoSb, Co₂P, Zr₂Co, HfCo₂, FeGe, FeSi and Cr₃Si lay about 0.1 to 0.2 eV per atom above measured ones, but those of Pt's alloys with Cr or Fe (CrPt₃, FePt, FePt₃ and Fe₃Pt) lay about as far below.", "r²SCAN can give a metal moments that are too large, or that the real one lacks, and can choose the wrong order."], "values": {"formation_energy_eV_per_atom": -0.146, "energy_above_hull_meV_per_atom": 6, "cohesive_energy_eV_per_atom": 5.23, "band_gap_eV": 0.0, "states_at_fermi_level_per_eV_per_atom": 0.82, "unenhanced_sommerfeld_coefficient_mJ_per_K2_per_mol_of_atoms": 1.94, "density_g_per_cm3": 15.96, "volume_Å3_per_atom": 13.27, "magnetic_order": "ferromagnetic", "kind_of_order_is_decided_in_this_method": true, "net_moment_μB_per_formula_unit": 5.26, "formation_energy_with_spin_orbit_eV_per_atom": -0.135, "band_gap_with_spin_orbit_eV": 0.0, "states_at_fermi_level_with_spin_orbit_per_eV_per_atom": 0.85, "dimensions_of_bonding": 3, "is_polar": true, "nearest_neighbours_Å": {"Ni–Pt": 2.61, "Co–Pt": 2.62, "Pt–Cu": 2.65}, "neighbours": {"Co": "8 Pt (4 at 2.62 and 4 at 2.65 Å) and 4 Co at 2.71 Å [cuboctahedron]", "Ni1 and Ni2": "8 Pt at 2.61 to 2.64 Å and 4 Ni at 2.71 Å [cuboctahedron]", "Pt1": "4 Ni at 2.64 Å, 4 Co at 2.65 Å and 4 Pt at 2.71 Å [cuboctahedron]", "Pt2": "8 Ni (4 at 2.61 and 4 at 2.62 Å) and 4 Pt at 2.71 Å [cuboctahedron]", "Pt3": "4 Ni at 2.61 Å, 4 Cu at 2.65 Å and 4 Pt at 2.71 Å [cuboctahedron]", "Pt4": "4 Co at 2.62 Å, 4 Cu at 2.66 Å and 4 Pt at 2.71 Å [cuboctahedron]", "Cu": "8 Pt (4 at 2.65 and 4 at 2.66 Å) and 4 Cu at 2.71 Å [cuboctahedron]"}, "shortest_distances_of_other_pairs_Å": {"Ni–Cu": 3.6, "Co–Ni": 3.64, "Co–Cu": 3.64}, "lowest_mixture_of_other_formulas": [{"formula": "NiPt", "space_group": "P4/mmm", "share_of_atoms": 0.5, "formation_energy_eV_per_atom": -0.132, "structure_is_from": "the Materials Project"}, {"formula": "CoPt2Cu", "space_group": "P4/mmm", "share_of_atoms": 0.5, "formation_energy_eV_per_atom": -0.17, "structure_is_from": "Alexandria"}], "energy_above_that_mixture_meV_per_atom": 6}, "structure": {"cell": {"a": 2.711, "c": 14.436}, "sites": [["Co", "1a", 0, 0, 0], ["Ni", "1a", 0, 0, 0.2518], ["Ni", "1a", 0, 0, 0.4989], ["Pt", "1b", 0.5, 0.5, 0.1264], ["Pt", "1b", 0.5, 0.5, 0.3758], ["Pt", "1b", 0.5, 0.5, 0.6211], ["Pt", "1b", 0.5, 0.5, 0.8761], ["Cu", "1a", 0, 0, 0.748]], "relaxed_in": "r²SCAN", "before_relaxation": {"source": "a calculated one, made by putting other elements into a structure from the Materials Project or the Crystallography Open Database and relaxing it with the learned potential PET-OMat", "space_group": "P4mm", "cell": {"a": 2.715, "c": 14.61}, "sites": [["Co", "1a", 0, 0, 0], ["Ni", "1a", 0, 0, 0.2502], ["Ni", "1a", 0, 0, 0.4972], ["Pt", "1b", 0.5, 0.5, 0.1246], ["Pt", "1b", 0.5, 0.5, 0.3738], ["Pt", "1b", 0.5, 0.5, 0.6199], ["Pt", "1b", 0.5, 0.5, 0.8773], ["Cu", "1a", 0, 0, 0.7481]]}}, "notes_on_the_results": {"notes": ["The formation energy is relative to ferromagnetic fcc Co (lower in r²SCAN than its usual form), ferromagnetic fcc Ni, fcc Pt and fcc Cu."]}, "run_times": {"relaxation_and_ground_state": ["The learned potential PET-OMat, first guess at the structure, which DFT may not use (8 atoms): 7 s on 4 vCPUs (AMD EPYC).", "Our DFT code, r²SCAN single point, 23 runs: from 15 s (8 atoms, 324 k-points, light settings) to 79 s (16 atoms, 162 k-points, spin-polarised, light settings) on 4 vCPUs (AMD EPYC), summing to 19 min.", "Our DFT code, r²SCAN single point, 11 runs (spin-polarised): from 27 s (16 atoms, 200 k-points, light settings) to 2.0 min (32 atoms, 128 k-points, light settings) on 16 vCPUs, summing to 8.0 min.", "Our DFT code, r²SCAN relaxation, 3 runs (spin-polarised): from 20 s (8 atoms, 392 k-points, 5 steps) to 1.8 min (16 atoms, 400 k-points, 4 steps) on 16 vCPUs (AMD EPYC), summing to 3.1 min.", "Our DFT code, r²SCAN single point with band energies (8 atoms, 900 k-points, bands at 213 k-points, spin-polarised): 41 s on 16 vCPUs (AMD EPYC).", "Our DFT code, r²SCAN single point with density of states (8 atoms, 162 k-points, 1,296-point k-mesh for the density of states, spin-polarised): 60 s on 4 vCPUs (AMD EPYC).", "Our DFT code, r²SCAN+SOC single point with density of states (8 atoms, 162 k-points, 1,296-point k-mesh for the density of states): 37 s on 16 vCPUs (AMD EPYC).", "Together these used 4.7 vCPU-hours."]}}